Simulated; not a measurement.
{"formula": "Na2CuF4", "space_group": "P2_1/c", "property": "refractive index and optical absorption", "method": {"name": "r²SCAN by independent particles, moved to HSE06's gap, without excitons, local fields, phonons or spin–orbit coupling", "program": "dft", "known_error": "We have no test on magnets, and in our tests on 54 other crystals with direct gaps over 1.2 eV, it missed the refractive index measured below the gap by 3% on average."}, "notes": ["The onsets share the error of HSE06's gap. In our tests on 44 magnetic insulators of 3d metals, HSE06 missed the measured gap, mostly an edge of absorption, by 0.7 eV on average, and was usually too wide.", "The remaining notes are on the crystal's structure and ground state.", "A crystal with this formula and space group has been made, but this one began from another, predicted structure, and needn't have the same arrangement of atoms.", "r²SCAN can choose the wrong magnetic order, or give one to a crystal that really has none."], "caution": "Some of these results are doubtful; see the notes after them.", "values": {"refractive_index_at_long_wavelengths": 1.4, "electronic_permittivity": 1.97, "refractive_index_at_589_nm": 1.41, "refractive_index_at_589_nm_by_polarisation": {"at 33° from a": 1.38, "at 36° from c": 1.43, "along b": 1.43}, "birefringence_at_long_wavelengths": 0.047, "birefringence_at_589_nm": 0.051, "abbe_number": 74, "onset_of_direct_absorption_at_1_per_μm_eV": 5.45, "onset_above_band_gap_eV": 0.01, "onset_of_direct_absorption_at_10_per_μm_eV": 7.49, "direct_absorption_at_589_nm_per_μm": 0, "efficiency_of_an_ideal_solar_cell_0.5_μm_thick_by_direct_absorption_percent": 0.0}, "structure": {"cell": {"a": 3.298, "b": 5.506, "c": 9.745, "beta": 92.74}, "sites": [["Na", "4e", 0.2769, 0.0404, 0.3482], ["Cu", "2a", 0, 0, 0], ["F", "4e", 0.2173, 0.6728, 0.6533], ["F", "4e", 0.2255, 0.2111, 0.5719]], "relaxed_in": "r²SCAN", "starting_structure": "a calculated one from the Open Quantum Materials Database"}, "ground_state": {"method": "r²SCAN", "program": "dft", "energy_above_hull_meV_per_atom": 13, "magnetic_order": "antiferromagnetic"}, "notes_on_the_results": {"notes": ["Every transition is moved up by 2.91 eV, which makes the least direct gap 5.44 eV, as in HSE06. That is also its band gap, to within 0.02 eV.", "The transition across r²SCAN's least direct gap is forbidden or nearly so: its Kane energy 2|p|²/m is under 0.01 eV. No transition at that point up to 3.0 eV higher has a mean Kane energy of 1 eV.", "Some polarisation reaches 1 per μm at 5.44 eV, but from 5.55 to 6.26 eV none does, and only at 7.62 eV do they all. The first polarisation lies along b and the last at 25° from a, 90° apart. In between, the strongest absorption falls back to 0.00 per μm, at 6.12 eV.", "Up to 12 eV, the mean ε₂, smoothed by 0.1 eV, has peaks of 1.2 at 7.7 eV, 3.0 at 8.9 eV and 1.4 at 11.1 eV.", "The shift exceeds the gap that it corrects, so the strength of the absorption near the edge is uncertain. Where that absorption is strong, the index is uncertain too, even at long wavelengths. In a magnet one shift for all transitions is crude, and those within an ion's own shell, which colour many such crystals, are missing.", "A weaker band lies below the main absorption, and the onset at 1 per μm may be either's.", "The remaining notes are on the crystal's structure and ground state.", "The crystal lies 13 meV per atom above another structure of this formula, a measured one (COD 7222943) in space group P2_1/c too but with its atoms arranged differently.", "Without a U, the gap in r²SCAN of a compound with moments on an open d shell can be several times too narrow."]}, "run_times": {"this_property": ["HSE06 single point with band energies (28 atoms, 24 k-points, bands at 4 k-points, spin-polarised): 2.6 min on 16 vCPUs (Intel Xeon).", "r²SCAN single point with independent-particle optics (28 atoms, 120 k-points, 60-point k-mesh for the optics, 209 bands, k·p interpolation between the k-points, spin-polarised): 4.2 min on 16 vCPUs (Intel Xeon).", "r²SCAN single point with independent-particle optics (28 atoms, 120 k-points, 1 k-point for the optics, 43 empty bands, spin-polarised): 38 s on 16 vCPUs (AMD EPYC).", "Together these used 2.0 vCPU-hours."]}}